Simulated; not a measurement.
{"formula": "CoPt3", "space_group": "Imm2", "property": "Bader charges", "method": {"name": "r²SCAN, with Bader's analysis of the density", "program": "our DFT code", "known_error": "In our tests on over 100 crystals, our DFT code's and VASP's mean charges of an element differed by 0.01 e in the median, and by about 0.3 e at most, in perchlorates, where our DFT code's match a calculation with all the electrons."}, "notes": ["Sites are numbered by element in the order of the structure's list, and are given only where an element's atoms differ by 0.05 e or more.", "A Bader charge is not an oxidation state: in a salt it's usually smaller, and in an alloy it also counts how the atoms share the space.", "Our own script averages the atoms' charges, and gives any maximum of the density on a bond between two like atoms of a non-metal or metalloid to those atoms.", "Electrons between the atoms, as in an electride, count as an atom's unless the density has a maximum there.", "The values leave out spin–orbit coupling.", "The remaining notes are on the crystal's structure and ground state.", "r²SCAN puts the magnetic metals Cr, Fe and Co too low in energy beside many of their compounds, so one that has been made can seem unstable, most of all where that element is among its competing phases.", "r²SCAN can give a metal moments that are too large, or that the real one lacks, and can choose the wrong order."], "values": {"mean_charges_e": {"Co": 0.68, "Pt": -0.23}, "charges_of_unlike_sites_e": {"Pt1": -0.27, "Pt2": -0.2}, "mean_basin_volumes_Å3": {"Co": 10.2, "Pt": 16.0}}, "structure": {"cell": {"a": 2.733, "b": 9.008, "c": 4.737}, "sites": [["Co", "2a", 0, 0, 0], ["Pt", "2b", 0, 0.5, 0.0134], ["Pt", "4d", 0, 0.2585, 0.6649]], "relaxed_in": "r²SCAN", "starting_structure": "a calculated one from the Alexandria database"}, "ground_state": {"method": "r²SCAN", "program": "our DFT code", "energy_above_hull_meV_per_atom": 95, "magnetic_order": "ferromagnetic", "kind_of_order_is_decided_in_this_method": false}, "notes_on_the_results": {"notes": ["The remaining notes are on the crystal's structure and ground state.", "The crystal lies 95 meV per atom above another structure of this formula, a measured one (COD 1524398) in space group Pm-3m."]}, "run_times": {"this_property": ["Our DFT code, r²SCAN single point with Bader charges (8 atoms, 756 k-points, spin-polarised): 4.8 min on 16 vCPUs (Intel Xeon)."]}}